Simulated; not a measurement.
{"formula": "LaIrCuGe2", "space_group": "I-4m2", "property": "plasma frequency and Fermi velocity", "method": {"name": "r²SCAN", "program": "The DFT code and BoltzTraP2 26.3.1", "known_error": "In our tests on 28 metals, its plasma frequencies missed the measured ones by 13% in the median and were mostly too high, most of all in the magnets Fe and FeSn, at 1.7 and 2.6 times the measured."}, "notes": ["BoltzTraP2 interpolated the bands from 210 irreducible k-points. The sums over the Fermi surface are at 300 K, without spin–orbit coupling. The plasma frequency is Drude's, unscreened. All electrons are taken to have one mean free path λ, which isn't calculated. Correlations that make electrons heavier are left out."], "values": {"plasma_frequency_eV": 4.29, "rms_fermi_velocity_1e5_m_per_s": 4.82, "resistivity_times_mean_free_path_1e-16_ohm_m2": 15.1, "lowest_plasma_frequency_eV": 3.61, "highest_plasma_frequency_eV": 5.4, "resistivity_times_mean_free_path_along_best_axis_1e-16_ohm_m2": 10.7, "resistivity_times_mean_free_path_along_worst_axis_1e-16_ohm_m2": 19.0}, "structure": {"cell": {"a": 4.22, "c": 10.435}, "sites": [["La", "2a", 0, 0, 0], ["Ir", "2c", 0, 0.5, 0.25], ["Cu", "2d", 0, 0.5, 0.75], ["Ge", "4e", 0, 0, 0.3733]], "relaxed_in": "r²SCAN", "starting_structure": "a calculated one from the Alexandria database"}, "ground_state": {"method": "r²SCAN", "program": "dft", "energy_above_hull_meV_per_atom": 97, "magnetic_order": "none"}, "notes_on_the_results": {"notes": ["The plasma frequency is 3.61 eV in the ab plane and 5.40 along c, with a root mean square of 4.29. On their own k-mesh, these sums have 0.56 states per eV and atom at the Fermi level.", "The resistivity times λ is 19.0 × 10⁻¹⁶ Ω m² in the ab plane and 10.7 along c, with a harmonic mean of 15.1.", "The remaining notes are on the crystal's structure and ground state.", "Spin–orbit coupling takes the ground state's density of states at the Fermi level from 0.61 to 0.49 per eV per atom."]}, "run_times": {"this_property": ["r²SCAN single point with band energies, 3 runs (5 atoms, 512 k-points): from 35 s (bands at 89 k-points) to 52 s (bands at 210 k-points) on 4 vCPUs (Intel Xeon), summing to 2.1 min.", "BoltzTraP2, band interpolation and Boltzmann transport, 2 runs (5 atoms, 4 bands): 5 s (89 irreducible k-points) and 7 s (210 irreducible k-points) on 4 vCPUs (AMD EPYC).", "Together these used 9.1 vCPU-minutes."]}}